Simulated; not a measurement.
{"formula": "In2O3", "space_group": "R-3c", "property": "point defect", "of": {"defect": "Sn on In's site"}, "method": {"name": "HSE06 supercell at one k-point, with the atoms held where r²SCAN left them after a search in PBEsol, and corrected for its size", "program": "VASP 6.6.1, with our DFT code for the band gap and the permittivities, and pydefect 0.10.1 for the correction", "known_error": "Twenty donors' levels were 0.13 eV from measured ones on average, but the eight deeper than 0.1 eV were 0.3 off and the worst 1.2."}, "notes": ["Charges from +1 to −1 were calculated, in a supercell of 60 atoms whose images lie 9.7 Å apart. There, at one mean-value k-point, away from Γ, VASP relaxed eight defect structures with PBEsol, and then, with r²SCAN, the best at each charge that the defect held. A relaxation stops, often at its first step in the second functional, once it is predicted to gain under 4 meV more in the first or 8 meV in the second, and that gain is counted. One that runs out of steps may have up to 50 meV left. The size correction (after Kumagai and Oba) uses a static permittivity of 11.1 to 14.0 by axis.", "Only the nearest neighbours are listed, so longer bonds may be left out.", "The remaining notes are on the crystal's structure and ground state.", "The measured crystal that matches it was made under high pressure, and may be only metastable at normal pressure.", "A real form can lie above another if it is made at high pressure or temperature. DFT can also misrank two forms, as r²SCAN puts rutile above anatase, and hcp Co above bcc.", "The gap of an oxide of Zn, Cd, In or tetravalent Sn in r²SCAN is often half the real one."], "caution": "Some of these results are doubtful; see the notes after them.", "values": {"host_band_gap_eV": 2.74, "stable_charges": [1, 0], "transition_levels": [{"charges": "+1/0", "above_valence_band_eV": 2.72, "below_conduction_band_eV": 0.02, "kind": "shallow donor"}]}, "structure": {"cell": {"a": 5.508, "c": 14.561}, "sites": [["In", "12c", 0, 0, 0.143], ["O", "18e", 0.2966, 0, 0.25]], "relaxed_in": "r²SCAN", "starting_structure": "a measured one from the Crystallography Open Database"}, "ground_state": {"method": "r²SCAN", "program": "our DFT code", "energy_above_hull_meV_per_atom": 21, "magnetic_order": "none"}, "notes_on_the_results": {"notes": ["VASP then ran HSE06 on two of the defect's structures and on the perfect cell, with the atoms held. Those are the states that were stable in r²SCAN or might become so, and the hybrid hasn't tested any other charge. The valence-band top is the perfect cell's highest level, moved by r²SCAN's step from its k-point to the true top, and the gap of 2.7 eV is HSE06's by our DFT code.", "As the Fermi level rises through the gap, the defect's charge goes from +1 to 0. (+1/0) is shallow: no deeper state of its electron was found, and a hydrogen-like model with a calculated band mass of 0.2 free-electron masses binds it by roughly 0.018 eV. No negative state was found to be stable in the gap.", "Counting from the valence-band top, the study from r²SCAN's energies, in the same gap, has (+1/0) shallow, about 0.018 eV from the conduction-band bottom by a hydrogen-like model.", "At a charge of +1, it has 6 O at 2.04 to 2.15 Å, where In had 6 O at 2.13 to 2.26 Å.", "In HSE06 some of the charge is in a band at a charge of 0, so that state is left out.", "At a charge of −1 the extra electrons spread widely from each of the search's usual starting structures that settled in PBEsol, whose conduction band lies too low. So four distorted starting structures were relaxed again at a k-point where that band lies 1.04 eV higher. None gave a settled structure with those electrons localised in the gap. A DX centre isn't ruled out.", "These further numbers aren't settled. A state at a charge of 0 isn't counted, since some of the charge is in a band. If it is counted, then by HSE06's own states, at +1 and 0, (+1/0) lies 0.98 eV inside the conduction band. The energy of so spread an electron depends on the cell. At its one k-point, the perfect crystal's lowest empty level lies 1.41 eV above the conduction-band bottom, and the electron gains up to 0.17 eV by exchange with itself.", "A shallow level's depth isn't the hybrid's own, since the model takes its mass and permittivity from the study in r²SCAN. HSE06 often makes so wide a gap too narrow, by a few tenths of an eV or, in the widest, by over 2 eV, so levels may lie further from one edge or both than is given, and one just inside the true gap may be missed.", "The remaining notes are on the crystal's structure and ground state.", "The crystal lies 21 meV per atom above another structure of this formula, a measured one (COD 2310009) in space group Ia-3."]}, "run_times": {"this_property": ["Our DFT code, r²SCAN single point (10 atoms, 4×4×4 k-mesh): 6 s on 4 vCPUs (Intel Xeon Platinum 8488C).", "Our DFT code, HSE06 single point with band energies, 2 runs (10 atoms, 4×4×4 k-mesh, bands at 1 k-point): 9 to 13 s each on 16 vCPUs (AMD EPYC).", "Our DFT code, r²SCAN single point with band energies (10 atoms, 196 k-points, bands at 4 k-points): 11 s on 4 vCPUs (Intel Xeon).", "Our DFT code, r²SCAN DFPT Γ-point phonons, permittivity and Born charges with their ground state (10 atoms, 5×5×5 k-mesh, further k-points of its own for the field's response): 52 s on 4 vCPUs (Intel Xeon 6975P-C).", "pydefect, finite-size charge corrections, 8 runs: 2 to 3 s each on 4 vCPUs, summing to 17 s.", "Its runs, timed or not, include those on the perfect crystal, and the semilocal search for the defect's structures."]}}